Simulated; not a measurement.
{"formula": "Ce2Zn17", "space_group": "R-3m", "property": "altermagnetism and spin splitting", "method": {"name": "r²SCAN", "program": "dft", "known_error": "Its classing of a given order agreed with a second analysis for all 137 antiferromagnets in our tests, so it is as sure as the calculated order and structure."}, "notes": ["The remaining notes are on the crystal's structure and ground state.", "r²SCAN leaves the 4f electron of trivalent Ce at the Fermi level, which can make an insulator a metal. A partly filled 4f shell has several states in r²SCAN, and a calculation can end in one that is up to 0.1 eV per atom above the lowest.", "r²SCAN can give a metal moments that are too large, or that the real one lacks, and can choose the wrong order."], "structure": {"cell": {"a": 8.953, "c": 13.127}, "sites": [["Ce", "6c", 0, 0, 0.3366], ["Zn", "6c", 0, 0, 0.0987], ["Zn", "9d", 0.5, 0, 0.5], ["Zn", "18f", 0.291, 0, 0], ["Zn", "18h", 0.1637, 0.8363, 0.4878]], "relaxed_in": "r²SCAN", "starting_structure": "a measured one from the Crystallography Open Database"}, "values": {"is_altermagnet": false, "largest_spin_moment_within_a_sphere_μB": 0.94}, "ground_state": {"method": "r²SCAN", "program": "dft", "energy_above_hull_meV_per_atom": 0, "magnetic_order": "antiferromagnetic"}, "notes_on_the_results": {"notes": ["In the calculated order, spins are parallel out to 4.29 Å, and opposed in 1/3 of the Ce–Ce pairs at 5.17 Å and in 1/3 at 6.77 Å. The real crystal's pattern can be another.", "It isn't an altermagnet, since a translation takes one spin's atoms to the other's, which makes the two spins' bands the same at every k-point. None of the orders that were searched is one."]}}